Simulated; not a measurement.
{"subject": "A step of wet etching: the Si–O bond of SiF₃–OHf(OH)₃, attacked in water by HF₂⁻, with 3 further water molecules", "context": "The cluster is a free molecule that stands for one site of a silicate of Hf, with no lattice to hold it. A metal starts with at most four neighbours here, fewer than it has in many solids, and so may react far more easily than its film. Its levels include its uptake of water, which is taken to be fast, so they aren't like for like with a nonmetal's. It can take up only the case's own few waters, which it shares with any second metal, so it may still have too few. The etchant is met in buffered and dilute HF. Clusters and etchants are crossed systematically, so this needn't be a workable etch, and one step's rate isn't a film's etch rate.", "cluster_smiles": "[OH][Hf]([OH])([OH])[O:2][Si:1](F)(F)F", "etchant_smiles": "[F-:3].F", "numbered_atoms": "1 is the centre, 2 leaves it, and 3 or an atom like it attacks. Protons on N, O, S and halogens are free to move, so the names are of the starting forms.", "total_charge": -1, "method": {"search": "A learned potential (OrbMol-v2), with a correction for the solvent that we fitted to DFT, searched at random for the complexes, intermediates and saddles, with protons passing directly or by way of the other molecules. It kept only paths on which the named etchant breaks the named bond, though a water may bind the centre too, and which leave the cluster's other bonds whole. So an attack by another of the molecules, on another bond or on a capping group may be faster. It also left out structures with a further bridge to a metal, which can be much lower. Most of that search ran on a quicker network that we taught to copy the potential, which then refined the lowest. A second search tried more of the waters on each metal, and other ways of sharing them and their protons, at the minima and saddles of the likelier paths, and a third did so again at those that then seemed to decide the barrier. DFT converged those that seemed clearly lower, and ωB97M-V chose among them. B3LYP-D4 binds each of a metal's ligands about 10 kJ/mol more weakly than ωB97M-V. That, and its liking for H₃O⁺, were then allowed for in choosing those forms, the paths and the side wells. All structures are closed shells, so no path by way of radicals, or of the solid's own electrons and holes, was searched.", "structures_and_vibrations": "B3LYP-D4 in PySCF, in a C-PCM continuum of water with SMD's radii (but at least 2 Å for metals), then converged the lowest candidates, followed each saddle downhill to both its ends by relaxations in short steps, and gave the vibrations, by differences of its forces. Its basis is def2-SVP on H to F, and def2-TZVP on heavier atoms without the main groups' f functions, with diffuse functions on N, chalcogens and halogens. Every structure, vibration and energy here is from DFT or beyond. ", "energies": "Final energies are single points by PySCF, in the def2-TZVPD basis with density fitting, in SMD's continuum of water at 25 °C, with SMD18's radii for Br and I and at least 2 Å for each metal. Elements past Kr have def2's scalar-relativistic core potentials, and there is no other relativity, no spin–orbit coupling and no counterpoise correction. The second continuum is C-PCM, with 1.2 times the van der Waals radii (1.32 Å for H, and at least 2.4 Å for metals) and no surface tensions. The values in a vacuum are on the same structures. There most ions with two or more negative charges don't bind their last electrons, which only the basis holds in. CCSD(T) is a composite estimate of its basis limit in a vacuum, with ωB97M-V's solvation energy added: Hartree–Fock in quadruple zeta, MP2's correlation extrapolated from triple and quadruple zeta (both by PySCF), and Psi4's DLPNO-CCSD(T) less its local MP2 in triple zeta, with its normal cut-offs, but for a tight one on pairs and looser ones on triples. The bases are jun-cc-pV(n+d)Z for H, B to F and Al to Cl, cc-pwCVnZ for the d block, and aug-cc-pwCVnZ less its highest diffuse shell for the heavier p block, with core potentials from Cu on. The d block's outer cores and the heavier p block's d shells are correlated, and other cores are frozen. On 14 small reactions of ours, the local approximation was 0.014 eV (0.6% of their mean size) from canonical CCSD(T) on average, and at most 0.04 eV (3%), and bound every complex a little too weakly.", "charges_and_bond_orders": "Charges, Wiberg's bond orders (both in intrinsic atomic orbitals) and frontier levels are ωB97M-V's in SMD. Atoms are numbered by their lines in that point's own structure, and angles are in degrees.", "free_energies": "A free energy adds to each method's energy the zero-point and thermal terms of a rigid rotor and harmonic oscillator, with Grimme's free-rotor entropy for soft modes, at 1 mol/L. Each state is the lowest arrangement that was found for it, with no symmetry number or entropy of conformers, so values are for one bond. Changes of conformer and of hydrogen bonds, the moves of protons away from an intermediate's centre or within the reactants' and products' complexes, and a metal's uptake of water are all taken to be fast.", "barriers_and_rates": "The barrier is the largest rise in free energy along the path, from the separate reactants, their complex, or any intermediate that is reached before that rise's top. B3LYP-D4, with estimated thermal terms, judges which minima off the path are so reached. But where such a minimum seemed deep enough to raise the barrier, and its way in lay within about 30 kJ/mol of that top, ωB97M-V at 25 °C settles it for all methods. Every method's barrier is along the path that is lowest by ωB97M-V, which needn't be its own lowest. Rates are Eyring's, with no tunnelling or recrossing. The continuum is that of pure water at 25 °C at every temperature, which is a rough stand-in for a hot or concentrated bath, and its own entropy is counted in the energy. Bringing molecules together costs a gas's entropy here, so a barrier from the separate reactants probably grows too fast with temperature, by roughly 15 kJ/mol in 100 K, and these rates give no reliable activation energy."}, "known_errors": "These calculations missed their check against measurements, in every method. On 31 measured rates of molecules in water, ωB97M-V's barriers are 13 kJ/mol (17%) off on average, which is over a hundredfold in rate. It orders 49 of 53 clearly different pairs of molecules' rates rightly, but its differences are about as far off as the measured ones are large. Against 19 etch rates of Si, Ge and their compounds, each taken as one site's barrier, it's 27 kJ/mol (30%) off, and orders only 16 of 21 clear pairs rightly, so it doesn't predict selectivities. Its 22 activation energies are 30 kJ/mol (51%) too low on average. No molecule tested an oxidation, fluoride's attack on Si, or any bond of Si or Ge but Si–O, and nothing tested HfO₂, ZrO₂, a low-k film or any III–V compound but AlN. For Si–O bonds, ωB97M-V's barriers are 13 kJ/mol (19%) too high on average for four methylsiloxanes with H₃O⁺ and OH⁻, but 30 (30%) too low against six etch rates of silica. In our own tests, three new searches in place of the one, with an earlier and less thorough way of following them up, moved 102 barriers by 4 kJ/mol (6%) on average, 13 of them by over 10, and by at most 26. Converging and vibrating the structures again in a triple-zeta basis on every atom moved 21 smaller cases' barriers by 1.2 kJ/mol (1.4%) on average, and by at most 4. The forces leave out the grid's response. Adding it, on a finer grid, moved 34 structures' free energies by 0.3 kJ/mol on average (0.4% of a typical barrier), and by at most 3.", "separate_reactants": {"about": "The zero of every level is the cluster alone at 1 mol/L, and the etchant together with its waters at 1 mol/L, each in the continuum. Its metal has taken up no more water there, so the other levels include any that it then binds. The etchant's waters are arranged as in a further search, for forms with fewer hydrogen bonds, whose softer vibrations lower the free energy. ", "cluster": {"centre": "Si6", "centre's_charge": 2.12, "centre's_neighbours": [{"atoms": "Si6–O5", "group": "O(Hf), which leaves", "length_ang": 1.564, "bond_order": 0.89, "charge": -0.98, "hydrogen_bonds_accepted": 0}, {"atoms": "Si6–F7", "group": "F", "length_ang": 1.594, "bond_order": 0.64, "charge": -0.58, "hydrogen_bonds_accepted": 0, "angle_from_the_leaving_atom": 113}, {"atoms": "Si6–F8", "group": "F", "length_ang": 1.594, "bond_order": 0.64, "charge": -0.58, "hydrogen_bonds_accepted": 0, "angle_from_the_leaving_atom": 113}, {"atoms": "Si6–F9", "group": "F", "length_ang": 1.594, "bond_order": 0.64, "charge": -0.58, "hydrogen_bonds_accepted": 0, "angle_from_the_leaving_atom": 113}], "highest_filled_eV": -11.536, "lowest_empty_eV": 0.482, "imaginary_modes_counted_as_real_per_cm": ["28i"]}, "etchant_with_its_waters": {"molecules": "HF₂⁻ + 3 H₂O", "highest_filled_eV": -11.33, "imaginary_modes_counted_as_real_per_cm": ["52i"]}}, "mechanism": "associative: the centre takes a new group, and the bond breaks afterwards", "lowest_path_found": [{"point": "the reactants' complex", "molecules": "HfSiH₈O₆F₃⁺ + 2 F⁻ + H₂O", "free_energy_at_25_C_kJ_per_mol": {"ωB97M-V": -40.1, "PBE0-D3(BJ)": -28.7, "r²SCAN-D4": -47.9, "LC-ωPBE-D3(BJ)": -35.1, "ωB97M-V in C-PCM": -62.0}, "energy_without_thermal_terms_by_ωB97M-V_kJ_per_mol": -136.2, "centre": "Si6", "centre's_charge": 2.1, "centre's_neighbours": [{"atoms": "Si6–O5", "group": "O(Hf), which leaves", "length_ang": 1.562, "bond_order": 0.91, "charge": -0.97, "hydrogen_bonds_accepted": 0}, {"atoms": "Si6–F7", "group": "F", "length_ang": 1.596, "bond_order": 0.64, "charge": -0.58, "hydrogen_bonds_accepted": 0, "angle_from_the_leaving_atom": 114}, {"atoms": "Si6–F8", "group": "F", "length_ang": 1.596, "bond_order": 0.64, "charge": -0.58, "hydrogen_bonds_accepted": 0, "angle_from_the_leaving_atom": 114}, {"atoms": "Si6–F9", "group": "F", "length_ang": 1.596, "bond_order": 0.64, "charge": -0.58, "hydrogen_bonds_accepted": 0, "angle_from_the_leaving_atom": 113}]}, {"point": "saddle 1", "what": "Between the two ends of its descents, Si6–F10 forms.", "unstable_mode_per_cm": "87i", "that_mode_mostly_changes": ["Si6–F10"], "free_energy_at_25_C_kJ_per_mol": {"ωB97M-V": -32.7, "PBE0-D3(BJ)": -17.7, "r²SCAN-D4": -39.6, "LC-ωPBE-D3(BJ)": -25.4, "ωB97M-V in C-PCM": -63.7}, "energy_without_thermal_terms_by_ωB97M-V_kJ_per_mol": -128.0, "centre": "Si6", "centre's_charge": 2.06, "centre's_neighbours": [{"atoms": "Si6–O5", "group": "O(Hf), which leaves", "length_ang": 1.575, "bond_order": 0.87, "charge": -0.96, "hydrogen_bonds_accepted": 0}, {"atoms": "Si6–F7", "group": "F", "length_ang": 1.601, "bond_order": 0.63, "charge": -0.58, "hydrogen_bonds_accepted": 0, "angle_from_the_leaving_atom": 119}, {"atoms": "Si6–F8", "group": "F", "length_ang": 1.601, "bond_order": 0.63, "charge": -0.58, "hydrogen_bonds_accepted": 0, "angle_from_the_leaving_atom": 119}, {"atoms": "Si6–F9", "group": "F", "length_ang": 1.628, "bond_order": 0.59, "charge": -0.61, "hydrogen_bonds_accepted": 0, "angle_from_the_leaving_atom": 105}, {"atoms": "Si6–F10", "group": "F", "length_ang": 2.42, "bond_order": 0.15, "charge": -0.66, "hydrogen_bonds_accepted": 2, "angle_from_the_leaving_atom": 83}]}, {"point": "intermediate 1", "what": "an adduct", "molecules": "HfSiH₈O₆F₄ + F⁻ + H₂O", "free_energy_at_25_C_kJ_per_mol": {"ωB97M-V": -66.4, "PBE0-D3(BJ)": -49.8, "r²SCAN-D4": -69.5, "LC-ωPBE-D3(BJ)": -58.9, "ωB97M-V in C-PCM": -91.3}, "energy_without_thermal_terms_by_ωB97M-V_kJ_per_mol": -167.6, "centre": "Si6", "centre's_charge": 2.03, "centre's_neighbours": [{"atoms": "Si6–O5", "group": "O(Hf), which leaves", "length_ang": 1.623, "bond_order": 0.76, "charge": -0.95, "hydrogen_bonds_accepted": 0}, {"atoms": "Si6–F7", "group": "F", "length_ang": 1.643, "bond_order": 0.59, "charge": -0.61, "hydrogen_bonds_accepted": 0, "angle_from_the_leaving_atom": 121}, {"atoms": "Si6–F8", "group": "F", "length_ang": 1.643, "bond_order": 0.58, "charge": -0.61, "hydrogen_bonds_accepted": 0, "angle_from_the_leaving_atom": 120}, {"atoms": "Si6–F9", "group": "F", "length_ang": 1.697, "bond_order": 0.52, "charge": -0.65, "hydrogen_bonds_accepted": 0, "angle_from_the_leaving_atom": 95}, {"atoms": "Si6–F10", "group": "F", "length_ang": 1.746, "bond_order": 0.46, "charge": -0.63, "hydrogen_bonds_accepted": 1, "angle_from_the_leaving_atom": 93}]}, {"point": "saddle 2", "what": "Between the two ends of its descents, Si6–F11 forms and H18 moves from F11 to O1.", "unstable_mode_per_cm": "162i", "that_mode_mostly_changes": ["Si6–F11", "O1–H18", "F11–H18"], "free_energy_at_25_C_kJ_per_mol": {"ωB97M-V": -25.6, "PBE0-D3(BJ)": -2.4, "r²SCAN-D4": -28.7, "LC-ωPBE-D3(BJ)": -13.8, "ωB97M-V in C-PCM": -54.6}, "energy_without_thermal_terms_by_ωB97M-V_kJ_per_mol": -118.4, "centre": "Si6", "centre's_charge": 1.99, "centre's_neighbours": [{"atoms": "Si6–O5", "group": "O(Hf), which leaves", "length_ang": 1.644, "bond_order": 0.73, "charge": -0.96, "hydrogen_bonds_accepted": 0}, {"atoms": "Si6–F7", "group": "F", "length_ang": 1.664, "bond_order": 0.56, "charge": -0.62, "hydrogen_bonds_accepted": 0, "angle_from_the_leaving_atom": 157}, {"atoms": "Si6–F8", "group": "F", "length_ang": 1.667, "bond_order": 0.53, "charge": -0.6, "hydrogen_bonds_accepted": 1, "angle_from_the_leaving_atom": 104}, {"atoms": "Si6–F9", "group": "F", "length_ang": 1.737, "bond_order": 0.47, "charge": -0.61, "hydrogen_bonds_accepted": 1, "angle_from_the_leaving_atom": 91}, {"atoms": "Si6–F10", "group": "F", "length_ang": 1.689, "bond_order": 0.53, "charge": -0.64, "hydrogen_bonds_accepted": 0, "angle_from_the_leaving_atom": 93}, {"atoms": "Si6–F11", "group": "F", "length_ang": 2.513, "bond_order": 0.12, "charge": -0.62, "hydrogen_bonds_accepted": 1, "angle_from_the_leaving_atom": 80}], "other_changing_bonds": [{"atoms": "O1–H18", "length_ang": 1.21, "bond_order": 0.41}, {"atoms": "F11–H18", "length_ang": 1.139, "bond_order": 0.41}]}, {"point": "intermediate 2", "what": "an adduct", "molecules": "HfSiH₈O₆F₅⁻ + H₂O", "free_energy_at_25_C_kJ_per_mol": {"ωB97M-V": -63.8, "PBE0-D3(BJ)": -36.4, "r²SCAN-D4": -63.6, "LC-ωPBE-D3(BJ)": -50.5, "ωB97M-V in C-PCM": -85.8}, "energy_without_thermal_terms_by_ωB97M-V_kJ_per_mol": -168.9, "centre": "Si6", "centre's_charge": 1.96, "centre's_neighbours": [{"atoms": "Si6–O5", "group": "O(Hf), which leaves", "length_ang": 1.703, "bond_order": 0.62, "charge": -0.95, "hydrogen_bonds_accepted": 0}, {"atoms": "Si6–F7", "group": "F", "length_ang": 1.709, "bond_order": 0.51, "charge": -0.66, "hydrogen_bonds_accepted": 0, "angle_from_the_leaving_atom": 178}, {"atoms": "Si6–F8", "group": "F", "length_ang": 1.738, "bond_order": 0.46, "charge": -0.62, "hydrogen_bonds_accepted": 1, "angle_from_the_leaving_atom": 92}, {"atoms": "Si6–F9", "group": "F", "length_ang": 1.763, "bond_order": 0.44, "charge": -0.62, "hydrogen_bonds_accepted": 1, "angle_from_the_leaving_atom": 91}, {"atoms": "Si6–F10", "group": "F", "length_ang": 1.705, "bond_order": 0.5, "charge": -0.66, "hydrogen_bonds_accepted": 0, "angle_from_the_leaving_atom": 93}, {"atoms": "Si6–F11", "group": "F", "length_ang": 1.761, "bond_order": 0.45, "charge": -0.62, "hydrogen_bonds_accepted": 1, "angle_from_the_leaving_atom": 91}]}, {"point": "saddle 3", "what": "Between the two ends of its descents, H22 moves from O13 to O5 and H23 moves from O14 to O13.", "unstable_mode_per_cm": "633i", "that_mode_mostly_changes": ["O14–H23", "O13–H23", "O5–H22"], "free_energy_at_25_C_kJ_per_mol": {"ωB97M-V": -36.1, "PBE0-D3(BJ)": -15.0, "r²SCAN-D4": -46.8, "LC-ωPBE-D3(BJ)": -27.4, "ωB97M-V in C-PCM": -60.1}, "energy_without_thermal_terms_by_ωB97M-V_kJ_per_mol": -134.2, "centre": "Si6", "centre's_charge": 1.97, "centre's_neighbours": [{"atoms": "Si6–O5", "group": "O(Hf), which leaves", "length_ang": 1.742, "bond_order": 0.58, "charge": -0.94, "hydrogen_bonds_accepted": 1}, {"atoms": "Si6–F7", "group": "F", "length_ang": 1.709, "bond_order": 0.51, "charge": -0.66, "hydrogen_bonds_accepted": 0, "angle_from_the_leaving_atom": 178}, {"atoms": "Si6–F8", "group": "F", "length_ang": 1.709, "bond_order": 0.49, "charge": -0.66, "hydrogen_bonds_accepted": 0, "angle_from_the_leaving_atom": 92}, {"atoms": "Si6–F9", "group": "F", "length_ang": 1.757, "bond_order": 0.45, "charge": -0.62, "hydrogen_bonds_accepted": 1, "angle_from_the_leaving_atom": 91}, {"atoms": "Si6–F10", "group": "F", "length_ang": 1.704, "bond_order": 0.5, "charge": -0.66, "hydrogen_bonds_accepted": 0, "angle_from_the_leaving_atom": 92}, {"atoms": "Si6–F11", "group": "F", "length_ang": 1.755, "bond_order": 0.45, "charge": -0.61, "hydrogen_bonds_accepted": 1, "angle_from_the_leaving_atom": 91}], "other_changing_bonds": [{"atoms": "O5–H22", "length_ang": 1.423, "bond_order": 0.24}, {"atoms": "O13–H22", "length_ang": 1.083, "bond_order": 0.57}, {"atoms": "O13–H23", "length_ang": 1.124, "bond_order": 0.51}, {"atoms": "O14–H23", "length_ang": 1.325, "bond_order": 0.32}]}, {"point": "intermediate 3", "what": "an adduct", "molecules": "HfSiH₈O₆F₅⁻ + H₂O", "free_energy_at_25_C_kJ_per_mol": {"ωB97M-V": -89.7, "PBE0-D3(BJ)": -60.9, "r²SCAN-D4": -87.0, "LC-ωPBE-D3(BJ)": -75.9, "ωB97M-V in C-PCM": -109.7}, "energy_without_thermal_terms_by_ωB97M-V_kJ_per_mol": -195.0, "centre": "Si6", "centre's_charge": 1.99, "centre's_neighbours": [{"atoms": "Si6–O5", "group": "OH(Hf), which leaves", "length_ang": 1.818, "bond_order": 0.47, "charge": -0.82, "hydrogen_bonds_accepted": 0}, {"atoms": "Si6–F7", "group": "F", "length_ang": 1.691, "bond_order": 0.52, "charge": -0.65, "hydrogen_bonds_accepted": 0, "angle_from_the_leaving_atom": 89}, {"atoms": "Si6–F8", "group": "F", "length_ang": 1.705, "bond_order": 0.5, "charge": -0.63, "hydrogen_bonds_accepted": 1, "angle_from_the_leaving_atom": 90}, {"atoms": "Si6–F9", "group": "F", "length_ang": 1.724, "bond_order": 0.48, "charge": -0.62, "hydrogen_bonds_accepted": 1, "angle_from_the_leaving_atom": 88}, {"atoms": "Si6–F10", "group": "F", "length_ang": 1.685, "bond_order": 0.53, "charge": -0.65, "hydrogen_bonds_accepted": 0, "angle_from_the_leaving_atom": 179}, {"atoms": "Si6–F11", "group": "F", "length_ang": 1.727, "bond_order": 0.47, "charge": -0.61, "hydrogen_bonds_accepted": 1, "angle_from_the_leaving_atom": 89}]}, {"point": "saddle 4", "what": "Between the two ends of its descents, Si6–O5 breaks.", "unstable_mode_per_cm": "84i", "that_mode_mostly_changes": ["O5–Si6"], "free_energy_at_25_C_kJ_per_mol": {"ωB97M-V": -33.8, "PBE0-D3(BJ)": -9.5, "r²SCAN-D4": -33.8, "LC-ωPBE-D3(BJ)": -17.4, "ωB97M-V in C-PCM": -60.0}, "energy_without_thermal_terms_by_ωB97M-V_kJ_per_mol": -125.2, "centre": "Si6", "centre's_charge": 2.09, "centre's_neighbours": [{"atoms": "Si6–O5", "group": "OH(Hf), which leaves", "length_ang": 3.172, "bond_order": 0.03, "charge": -0.87, "hydrogen_bonds_accepted": 1}, {"atoms": "Si6–F7", "group": "F", "length_ang": 1.64, "bond_order": 0.59, "charge": -0.6, "hydrogen_bonds_accepted": 0, "angle_from_the_leaving_atom": 66}, {"atoms": "Si6–F8", "group": "F", "length_ang": 1.682, "bond_order": 0.53, "charge": -0.61, "hydrogen_bonds_accepted": 1, "angle_from_the_leaving_atom": 87}, {"atoms": "Si6–F9", "group": "F", "length_ang": 1.666, "bond_order": 0.56, "charge": -0.63, "hydrogen_bonds_accepted": 0, "angle_from_the_leaving_atom": 84}, {"atoms": "Si6–F10", "group": "F", "length_ang": 1.621, "bond_order": 0.6, "charge": -0.6, "hydrogen_bonds_accepted": 0, "angle_from_the_leaving_atom": 177}, {"atoms": "Si6–F11", "group": "F", "length_ang": 1.655, "bond_order": 0.56, "charge": -0.58, "hydrogen_bonds_accepted": 1, "angle_from_the_leaving_atom": 73}]}, {"point": "the products' complex", "molecules": "HfH₉O₆⁺ + SiHOF₅²⁻", "free_energy_at_25_C_kJ_per_mol": {"ωB97M-V": -79.1, "PBE0-D3(BJ)": -52.4, "r²SCAN-D4": -79.5, "LC-ωPBE-D3(BJ)": -67.4, "ωB97M-V in C-PCM": -96.4}, "energy_without_thermal_terms_by_ωB97M-V_kJ_per_mol": -177.9, "centre": "Si6", "centre's_charge": 1.99, "centre's_neighbours": [{"atoms": "Si6–O5", "group": "OH₂(Hf), which leaves", "length_ang": 3.818, "bond_order": 0, "charge": -0.73, "hydrogen_bonds_accepted": 0}, {"atoms": "Si6–F7", "group": "F", "length_ang": 1.735, "bond_order": 0.46, "charge": -0.61, "hydrogen_bonds_accepted": 1}, {"atoms": "Si6–F8", "group": "F", "length_ang": 1.7, "bond_order": 0.51, "charge": -0.66, "hydrogen_bonds_accepted": 0}, {"atoms": "Si6–F9", "group": "F", "length_ang": 1.699, "bond_order": 0.51, "charge": -0.66, "hydrogen_bonds_accepted": 0}, {"atoms": "Si6–F10", "group": "F", "length_ang": 1.699, "bond_order": 0.52, "charge": -0.65, "hydrogen_bonds_accepted": 0}, {"atoms": "Si6–F11", "group": "F", "length_ang": 1.755, "bond_order": 0.45, "charge": -0.61, "hydrogen_bonds_accepted": 1}, {"atoms": "Si6–O13", "group": "OH", "length_ang": 1.766, "bond_order": 0.54, "charge": -0.87, "hydrogen_bonds_accepted": 1}]}], "barrier": {"at_25_C_kJ_per_mol": {"ωB97M-V": 55.9, "PBE0-D3(BJ)": 51.4, "r²SCAN-D4": 53.2, "LC-ωPBE-D3(BJ)": 58.5, "ωB97M-V in C-PCM": 49.8}, "range_over_the_methods_kJ_per_mol": 8.7, "that_range_as_percent_of_ωB97M-V's_barrier": 16, "by_ωB97M-V_it_runs": "from intermediate 3 to saddle 4", "its_parts_by_ωB97M-V_kJ_per_mol": {"energy_in_a_vacuum": 18.5, "the_continuum": 51.3, "zero_point_energy": -8.0, "thermal_enthalpy": 2.6, "minus_T_times_entropy": -8.6}, "the_same_rise_by_the_structures'_B3LYP-D4_kJ_per_mol": 56.6}, "rates": [{"celsius": 25, "barrier_by_ωB97M-V_kJ_per_mol": 55.9, "log10_of_the_rate_per_second_with_1_mol_per_L_of_etchant": {"ωB97M-V": 3.0, "PBE0-D3(BJ)": 3.8, "r²SCAN-D4": 3.5, "LC-ωPBE-D3(BJ)": 2.6, "ωB97M-V in C-PCM": 4.1}}, {"celsius": 80, "barrier_by_ωB97M-V_kJ_per_mol": 54.9, "log10_of_the_rate_per_second_with_1_mol_per_L_of_etchant": {"ωB97M-V": 4.7, "PBE0-D3(BJ)": 5.4, "r²SCAN-D4": 5.1, "LC-ωPBE-D3(BJ)": 4.4, "ωB97M-V in C-PCM": 5.6}}], "another_path": {"mechanism": "associative: the centre takes a new group, and the bond breaks afterwards", "points": ["the reactants' complex", "saddle 1", "intermediate 1", {"point": "saddle 5", "what": "Between the two ends of its descents, H23 moves from O14 to O5 and H24 moves from F11 to O14.", "unstable_mode_per_cm": "759i", "that_mode_mostly_changes": ["O5–H23", "O14–H23"], "free_energy_at_25_C_kJ_per_mol": {"ωB97M-V": -25.3, "PBE0-D3(BJ)": -12.2, "r²SCAN-D4": -36.6, "LC-ωPBE-D3(BJ)": -19.9, "ωB97M-V in C-PCM": -50.1}, "energy_without_thermal_terms_by_ωB97M-V_kJ_per_mol": -117.6, "centre": "Si6", "centre's_charge": 2.04, "centre's_neighbours": [{"atoms": "Si6–O5", "group": "O(Hf), which leaves", "length_ang": 1.65, "bond_order": 0.71, "charge": -0.93, "hydrogen_bonds_accepted": 1}, {"atoms": "Si6–F7", "group": "F", "length_ang": 1.727, "bond_order": 0.48, "charge": -0.61, "hydrogen_bonds_accepted": 1, "angle_from_the_leaving_atom": 93}, {"atoms": "Si6–F8", "group": "F", "length_ang": 1.638, "bond_order": 0.59, "charge": -0.6, "hydrogen_bonds_accepted": 0, "angle_from_the_leaving_atom": 121}, {"atoms": "Si6–F9", "group": "F", "length_ang": 1.689, "bond_order": 0.52, "charge": -0.65, "hydrogen_bonds_accepted": 0, "angle_from_the_leaving_atom": 93}, {"atoms": "Si6–F10", "group": "F", "length_ang": 1.639, "bond_order": 0.59, "charge": -0.61, "hydrogen_bonds_accepted": 0, "angle_from_the_leaving_atom": 120}], "other_changing_bonds": [{"atoms": "O5–H23", "length_ang": 1.228, "bond_order": 0.39}, {"atoms": "F11–H24", "length_ang": 1.443, "bond_order": 0.2}, {"atoms": "O14–H23", "length_ang": 1.205, "bond_order": 0.43}, {"atoms": "O14–H24", "length_ang": 1.033, "bond_order": 0.64}]}, {"point": "intermediate 4", "what": "an adduct", "molecules": "HfSiH₈O₆F₄ + F⁻ + H₂O", "free_energy_at_25_C_kJ_per_mol": {"ωB97M-V": -50.0, "PBE0-D3(BJ)": -32.4, "r²SCAN-D4": -54.3, "LC-ωPBE-D3(BJ)": -41.6, "ωB97M-V in C-PCM": -72.9}, "energy_without_thermal_terms_by_ωB97M-V_kJ_per_mol": -146.8, "centre": "Si6", "centre's_charge": 2.06, "centre's_neighbours": [{"atoms": "Si6–O5", "group": "OH(Hf), which leaves", "length_ang": 1.68, "bond_order": 0.65, "charge": -0.86, "hydrogen_bonds_accepted": 0}, {"atoms": "Si6–F7", "group": "F", "length_ang": 1.635, "bond_order": 0.6, "charge": -0.6, "hydrogen_bonds_accepted": 0, "angle_from_the_leaving_atom": 121}, {"atoms": "Si6–F8", "group": "F", "length_ang": 1.635, "bond_order": 0.6, "charge": -0.6, "hydrogen_bonds_accepted": 0, "angle_from_the_leaving_atom": 120}, {"atoms": "Si6–F9", "group": "F", "length_ang": 1.684, "bond_order": 0.53, "charge": -0.64, "hydrogen_bonds_accepted": 0, "angle_from_the_leaving_atom": 91}, {"atoms": "Si6–F10", "group": "F", "length_ang": 1.69, "bond_order": 0.51, "charge": -0.62, "hydrogen_bonds_accepted": 1, "angle_from_the_leaving_atom": 91}]}, {"point": "saddle 6", "what": "Between the two ends of its descents, Si6–O13 forms.", "unstable_mode_per_cm": "85i", "that_mode_mostly_changes": ["Si6–O13"], "free_energy_at_25_C_kJ_per_mol": {"ωB97M-V": -33.4, "PBE0-D3(BJ)": -11.5, "r²SCAN-D4": -35.5, "LC-ωPBE-D3(BJ)": -22.7, "ωB97M-V in C-PCM": -54.1}, "energy_without_thermal_terms_by_ωB97M-V_kJ_per_mol": -130.9, "centre": "Si6", "centre's_charge": 2.04, "centre's_neighbours": [{"atoms": "Si6–O5", "group": "OH(Hf), which leaves", "length_ang": 1.71, "bond_order": 0.61, "charge": -0.83, "hydrogen_bonds_accepted": 0}, {"atoms": "Si6–F7", "group": "F", "length_ang": 1.627, "bond_order": 0.59, "charge": -0.6, "hydrogen_bonds_accepted": 0, "angle_from_the_leaving_atom": 109}, {"atoms": "Si6–F8", "group": "F", "length_ang": 1.641, "bond_order": 0.59, "charge": -0.6, "hydrogen_bonds_accepted": 0, "angle_from_the_leaving_atom": 144}, {"atoms": "Si6–F9", "group": "F", "length_ang": 1.678, "bond_order": 0.54, "charge": -0.63, "hydrogen_bonds_accepted": 0, "angle_from_the_leaving_atom": 89}, {"atoms": "Si6–F10", "group": "F", "length_ang": 1.686, "bond_order": 0.51, "charge": -0.61, "hydrogen_bonds_accepted": 1, "angle_from_the_leaving_atom": 88}, {"atoms": "Si6–O13", "group": "OH₂", "length_ang": 3.017, "bond_order": 0.06, "charge": -0.82, "hydrogen_bonds_accepted": 0, "angle_from_the_leaving_atom": 75}]}, {"point": "intermediate 5", "what": "an adduct", "molecules": "HfSiH₁₀O₇F₄ + F⁻", "free_energy_at_25_C_kJ_per_mol": {"ωB97M-V": -59.4, "PBE0-D3(BJ)": -33.8, "r²SCAN-D4": -60.0, "LC-ωPBE-D3(BJ)": -50.3, "ωB97M-V in C-PCM": -83.9}, "energy_without_thermal_terms_by_ωB97M-V_kJ_per_mol": -164.9, "centre": "Si6", "centre's_charge": 1.99, "centre's_neighbours": [{"atoms": "Si6–O5", "group": "OH(Hf), which leaves", "length_ang": 1.786, "bond_order": 0.5, "charge": -0.83, "hydrogen_bonds_accepted": 0}, {"atoms": "Si6–F7", "group": "F", "length_ang": 1.678, "bond_order": 0.54, "charge": -0.64, "hydrogen_bonds_accepted": 0, "angle_from_the_leaving_atom": 94}, {"atoms": "Si6–F8", "group": "F", "length_ang": 1.684, "bond_order": 0.53, "charge": -0.64, "hydrogen_bonds_accepted": 0, "angle_from_the_leaving_atom": 173}, {"atoms": "Si6–F9", "group": "F", "length_ang": 1.69, "bond_order": 0.51, "charge": -0.65, "hydrogen_bonds_accepted": 0, "angle_from_the_leaving_atom": 89}, {"atoms": "Si6–F10", "group": "F", "length_ang": 1.704, "bond_order": 0.49, "charge": -0.61, "hydrogen_bonds_accepted": 1, "angle_from_the_leaving_atom": 89}, {"atoms": "Si6–O13", "group": "OH₂", "length_ang": 1.903, "bond_order": 0.4, "charge": -0.71, "hydrogen_bonds_accepted": 0, "angle_from_the_leaving_atom": 87}]}, {"point": "saddle 7", "what": "Between the two ends of its descents, H15 moves from O1 to F11 and H20 moves from O13 to O12.", "unstable_mode_per_cm": "530i", "that_mode_mostly_changes": ["O12–H20", "O13–H20"], "free_energy_at_25_C_kJ_per_mol": {"ωB97M-V": -53.4, "PBE0-D3(BJ)": -33.6, "r²SCAN-D4": -61.0, "LC-ωPBE-D3(BJ)": -49.9, "ωB97M-V in C-PCM": -81.0}, "energy_without_thermal_terms_by_ωB97M-V_kJ_per_mol": -146.3, "centre": "Si6", "centre's_charge": 1.97, "centre's_neighbours": [{"atoms": "Si6–O5", "group": "OH(Hf), which leaves", "length_ang": 1.816, "bond_order": 0.48, "charge": -0.84, "hydrogen_bonds_accepted": 0}, {"atoms": "Si6–F7", "group": "F", "length_ang": 1.689, "bond_order": 0.52, "charge": -0.64, "hydrogen_bonds_accepted": 0, "angle_from_the_leaving_atom": 90}, {"atoms": "Si6–F8", "group": "F", "length_ang": 1.693, "bond_order": 0.52, "charge": -0.65, "hydrogen_bonds_accepted": 0, "angle_from_the_leaving_atom": 179}, {"atoms": "Si6–F9", "group": "F", "length_ang": 1.729, "bond_order": 0.46, "charge": -0.61, "hydrogen_bonds_accepted": 1, "angle_from_the_leaving_atom": 89}, {"atoms": "Si6–F10", "group": "F", "length_ang": 1.696, "bond_order": 0.51, "charge": -0.65, "hydrogen_bonds_accepted": 0, "angle_from_the_leaving_atom": 90}, {"atoms": "Si6–O13", "group": "OH₂", "length_ang": 1.816, "bond_order": 0.47, "charge": -0.79, "hydrogen_bonds_accepted": 0, "angle_from_the_leaving_atom": 89}], "other_changing_bonds": [{"atoms": "O1–H15", "length_ang": 1.114, "bond_order": 0.52}, {"atoms": "F11–H15", "length_ang": 1.254, "bond_order": 0.31}, {"atoms": "O12–H20", "length_ang": 1.204, "bond_order": 0.41}, {"atoms": "O13–H20", "length_ang": 1.203, "bond_order": 0.42}], "other_imaginary_modes_counted_as_real_per_cm": ["24i"]}, {"point": "intermediate 6", "what": "an adduct", "molecules": "HfSiH₉O₇F₄⁻ + HF", "free_energy_at_25_C_kJ_per_mol": {"ωB97M-V": -56.7, "PBE0-D3(BJ)": -34.5, "r²SCAN-D4": -59.2, "LC-ωPBE-D3(BJ)": -50.2, "ωB97M-V in C-PCM": -83.4}, "energy_without_thermal_terms_by_ωB97M-V_kJ_per_mol": -154.0, "centre": "Si6", "centre's_charge": 1.97, "centre's_neighbours": [{"atoms": "Si6–O5", "group": "OH(Hf), which leaves", "length_ang": 1.852, "bond_order": 0.45, "charge": -0.83, "hydrogen_bonds_accepted": 0}, {"atoms": "Si6–F7", "group": "F", "length_ang": 1.702, "bond_order": 0.51, "charge": -0.65, "hydrogen_bonds_accepted": 0, "angle_from_the_leaving_atom": 87}, {"atoms": "Si6–F8", "group": "F", "length_ang": 1.696, "bond_order": 0.52, "charge": -0.65, "hydrogen_bonds_accepted": 0, "angle_from_the_leaving_atom": 177}, {"atoms": "Si6–F9", "group": "F", "length_ang": 1.733, "bond_order": 0.46, "charge": -0.61, "hydrogen_bonds_accepted": 1, "angle_from_the_leaving_atom": 89}, {"atoms": "Si6–F10", "group": "F", "length_ang": 1.701, "bond_order": 0.51, "charge": -0.65, "hydrogen_bonds_accepted": 0, "angle_from_the_leaving_atom": 90}, {"atoms": "Si6–O13", "group": "OH", "length_ang": 1.764, "bond_order": 0.54, "charge": -0.87, "hydrogen_bonds_accepted": 1, "angle_from_the_leaving_atom": 90}]}, {"point": "saddle 8", "what": "Between the two ends of its descents, Si6–O5 breaks.", "unstable_mode_per_cm": "79i", "that_mode_mostly_changes": ["O5–Si6"], "free_energy_at_25_C_kJ_per_mol": {"ωB97M-V": -30.4, "PBE0-D3(BJ)": -9.4, "r²SCAN-D4": -33.0, "LC-ωPBE-D3(BJ)": -20.5, "ωB97M-V in C-PCM": -57.5}, "energy_without_thermal_terms_by_ωB97M-V_kJ_per_mol": -129.2, "centre": "Si6", "centre's_charge": 2.03, "centre's_neighbours": [{"atoms": "Si6–O5", "group": "OH(Hf), which leaves", "length_ang": 2.787, "bond_order": 0.08, "charge": -0.85, "hydrogen_bonds_accepted": 0}, {"atoms": "Si6–F7", "group": "F", "length_ang": 1.635, "bond_order": 0.58, "charge": -0.61, "hydrogen_bonds_accepted": 0, "angle_from_the_leaving_atom": 175}, {"atoms": "Si6–F8", "group": "F", "length_ang": 1.653, "bond_order": 0.57, "charge": -0.61, "hydrogen_bonds_accepted": 0, "angle_from_the_leaving_atom": 72}, {"atoms": "Si6–F9", "group": "F", "length_ang": 1.697, "bond_order": 0.5, "charge": -0.61, "hydrogen_bonds_accepted": 1, "angle_from_the_leaving_atom": 85}, {"atoms": "Si6–F10", "group": "F", "length_ang": 1.68, "bond_order": 0.54, "charge": -0.64, "hydrogen_bonds_accepted": 0, "angle_from_the_leaving_atom": 84}, {"atoms": "Si6–O13", "group": "OH", "length_ang": 1.695, "bond_order": 0.65, "charge": -0.87, "hydrogen_bonds_accepted": 1, "angle_from_the_leaving_atom": 78}]}, "the products' complex"], "barrier_at_25_C_kJ_per_mol": {"ωB97M-V": 59.3, "PBE0-D3(BJ)": 51.5, "r²SCAN-D4": 54.0, "LC-ωPBE-D3(BJ)": 55.4, "ωB97M-V in C-PCM": 55.6}}, "net_reaction": {"about": "That bond's reaction with the neutral reagent, between separate molecules in the continuum with no explicit water, each at 1 mol/L but for water, which is pure. Against eight measured equilibria, ωB97M-V's net reactions are 28 kJ/mol (109%) too favourable for the four in which HF replaces a borate's OH, and 6 (47%) off on average for the rest. Against the NBS tables (Wagman et al., J. Phys. Chem. Ref. Data 11, Suppl. 2, 1982), ωB97M-V in SMD hydrates a lone HF 14 kJ/mol (43%) too weakly, and a water 4 kJ/mol (16%) too strongly, which by itself makes the side with HF too high.", "smiles": "F + [OH][Hf]([OH])([OH])[O][Si](F)(F)F >> F[Si](F)(F)F + [OH][Hf]([OH])([OH])[OH]", "free_energy_at_25_C_kJ_per_mol": {"ωB97M-V": 16.9, "PBE0-D3(BJ)": 17.5, "r²SCAN-D4": 11.5, "LC-ωPBE-D3(BJ)": 21.0, "CCSD(T)": 15.3, "ωB97M-V in C-PCM": 15.6}, "energy_without_thermal_terms_by_ωB97M-V_kJ_per_mol": 28.8}, "other_saddles_or_held_points": {"about": "These are the structures' own B3LYP-D4 energies, with no thermal terms, above the reactants' complex. None is on the paths above.", "list": [{"between": ["intermediate 1", "an adduct"], "is_a_saddle": true, "energy_kJ_per_mol": 19.5, "changing_bonds_ang": ["Si–O 2.74"]}, {"between": ["intermediate 4", "intermediate 3"], "is_a_saddle": true, "energy_kJ_per_mol": 23.3, "changing_bonds_ang": ["Si–F 3.01"]}, {"between": ["intermediate 5", "an adduct"], "is_a_saddle": true, "energy_kJ_per_mol": 47.9, "changing_bonds_ang": ["O–H 2.00", "F–H 0.96"]}, {"between": ["the products' complex", "intermediate 5"], "is_a_saddle": true, "energy_kJ_per_mol": 52.2, "changing_bonds_ang": ["O–Si 2.89", "F–H 1.18", "O–H 1.17"]}]}, "starts_in_the_search": 10058, "series": ["SiF₃ bound to a metal through O, in which what changes is the group that leaves", "SiF₃–OHf(OH)₃ with each etchant"], "structures_ang": {"the separate cluster": ["O 0.422 1.470 -1.947", "Hf 0.910 0.446 -0.334", "O 1.744 1.639 0.995", "O 2.151 -1.010 -0.812", "O -0.768 -0.358 0.479", "Si -2.120 -1.032 0.880", "F -2.247 -2.543 0.387", "F -3.399 -0.286 0.289", "F -2.351 -1.082 2.456", "H 0.527 2.418 -2.110", "H 2.620 1.568 1.400", "H 2.510 -1.230 -1.683"], "the reactants' complex": ["O -0.977 -2.633 -1.196", "Hf -0.296 -1.355 0.164", "O 0.036 -2.624 1.651", "O 1.802 -1.557 -0.539", "O -2.094 -0.532 0.745", "Si -3.095 0.578 1.198", "F -2.584 1.457 2.428", "F -3.451 1.634 0.056", "F -4.504 -0.008 1.669", "F 0.104 2.384 0.131", "F 2.119 0.050 -2.364", "O 0.558 0.329 1.453", "O -0.251 0.328 -1.364", "O 2.548 2.382 -1.042", "H -1.338 -2.498 -2.082", "H 0.427 -2.547 2.530", "H 2.502 -1.504 0.131", "H 2.054 -0.909 -1.311", "H 0.421 1.245 1.013", "H 1.498 0.264 1.681", "H 0.590 0.290 -1.905", "H -0.208 1.217 -0.896", "H 2.466 1.545 -1.556", "H 1.675 2.464 -0.594"], "saddle 1": ["O -0.864 -1.945 -2.208", "Hf -0.110 -1.230 -0.502", "O -0.434 -2.892 0.558", "O 1.949 -1.741 -1.152", "O -1.656 -0.074 0.162", "Si -2.691 1.098 0.349", "F -2.513 2.101 1.584", "F -3.250 1.855 -0.947", "F -4.072 0.380 0.822", "F -0.817 2.472 -0.327", "F 3.493 -1.066 0.581", "O 1.118 -0.386 1.191", "O 0.450 0.717 -1.512", "O 0.797 2.215 1.672", "H -0.846 -1.575 -3.100", "H -0.298 -3.056 1.500", "H 2.104 -2.635 -1.494", "H 2.707 -1.508 -0.455", "H 2.103 -0.571 1.098", "H 1.011 0.585 1.413", "H 1.384 0.951 -1.615", "H -0.031 1.511 -1.070", "H 0.134 2.400 0.948", "H 0.332 2.394 2.502"], "intermediate 1": ["O -1.443 -1.843 -2.015", "Hf -0.649 -1.092 -0.336", "O -1.093 -2.638 0.848", "O 1.377 -1.994 -0.776", "O -2.021 0.254 0.195", "Si -2.604 1.598 0.895", "F -3.473 1.516 2.286", "F -2.267 3.077 0.262", "F -4.059 1.585 0.021", "F -1.188 1.798 1.897", "F 2.755 -0.142 -1.760", "O 0.569 -0.105 1.304", "O 0.327 0.572 -1.600", "O 3.072 0.604 0.723", "H -1.681 -1.380 -2.830", "H -0.898 -2.745 1.789", "H 1.824 -2.430 -0.033", "H 2.043 -1.345 -1.187", "H 0.062 0.668 1.644", "H 1.506 0.200 1.124", "H 1.315 0.424 -1.749", "H 0.235 1.465 -1.232", "H 3.230 1.559 0.779", "H 3.058 0.393 -0.250"], "saddle 2": ["O -2.135 -1.025 1.185", "Hf -0.041 -0.642 1.286", "O 0.012 0.298 3.067", "O 0.472 -2.500 1.917", "O -0.465 0.931 0.121", "Si -1.103 1.707 -1.180", "F -2.254 2.089 -2.320", "F 0.166 2.620 -1.760", "F -0.725 0.363 -2.214", "F -1.753 2.937 -0.222", "F -3.079 0.314 -0.495", "O 0.019 -1.710 -0.802", "O 2.629 1.443 -1.180", "O 2.112 -0.214 0.812", "H -2.489 -1.925 1.218", "H 0.246 -0.137 3.898", "H 0.606 -3.345 1.473", "H -2.665 -0.365 0.321", "H 0.855 -2.124 -1.067", "H 1.791 1.882 -1.430", "H -0.186 -1.019 -1.478", "H 2.325 0.395 0.040", "H 2.914 0.975 -1.980", "H 2.746 -0.947 0.790"], "intermediate 2": ["O -1.905 -1.095 1.388", "Hf 0.272 -0.548 1.299", "O 0.364 0.437 3.050", "O 0.643 -2.393 2.087", "O -0.452 0.785 0.057", "Si -1.454 1.268 -1.232", "F -2.462 1.697 -2.544", "F -0.148 2.110 -2.011", "F -1.030 -0.175 -2.154", "F -1.947 2.688 -0.429", "F -2.815 0.378 -0.555", "O 0.448 -1.716 -0.700", "O 2.382 1.459 -1.397", "O 2.357 -0.028 0.742", "H -2.198 -2.019 1.414", "H 0.210 1.388 3.143", "H 0.509 -3.283 1.737", "H -2.394 -0.624 0.660", "H -0.116 -1.244 -1.369", "H 2.720 0.980 -2.170", "H 0.226 -2.659 -0.734", "H 1.442 1.674 -1.614", "H 2.420 0.553 -0.088", "H 2.927 0.368 1.420"], "saddle 3": ["O -1.783 -0.933 1.403", "Hf 0.448 -0.599 1.157", "O 0.506 0.522 2.824", "O 0.738 -2.371 2.083", "O -0.160 0.772 -0.251", "Si -1.350 1.205 -1.448", "F -2.539 1.575 -2.619", "F -0.138 1.735 -2.530", "F -1.270 -0.403 -2.151", "F -1.520 2.771 -0.797", "F -2.650 0.632 -0.418", "O 0.200 -1.953 -0.707", "O 2.055 1.808 -0.668", "O 2.444 -0.242 0.537", "H -2.119 -1.840 1.335", "H 0.390 1.482 2.851", "H 0.625 -3.285 1.792", "H -2.265 -0.383 0.725", "H -0.382 -1.482 -1.360", "H 2.280 1.756 -1.612", "H -0.142 -2.854 -0.603", "H 1.022 1.494 -0.579", "H 2.443 0.893 -0.145", "H 3.166 -0.300 1.181"], "intermediate 3": ["O -0.519 -0.278 -2.197", "Hf 0.977 -1.157 -0.724", "O 1.971 -1.564 0.970", "O 0.760 -3.006 -1.476", "O 0.543 0.820 0.163", "Si 0.163 1.634 1.744", "F 1.272 2.851 1.359", "F 1.375 0.704 2.501", "F -1.087 2.504 0.938", "F -0.225 2.385 3.202", "F -0.976 0.382 2.082", "O 2.474 -0.535 -1.912", "O -2.319 1.391 -1.215", "O -1.016 -1.597 0.395", "H -1.233 0.336 -1.842", "H 1.943 -0.874 1.659", "H 0.063 -3.655 -1.317", "H -0.946 -0.887 -2.819", "H 3.364 -0.297 -1.620", "H -3.109 0.927 -0.896", "H 0.627 1.498 -0.524", "H -1.914 1.789 -0.411", "H -1.138 -0.913 1.101", "H -1.050 -2.459 0.840"], "saddle 4": ["O -0.789 -0.780 -2.462", "Hf 0.870 -1.096 -0.853", "O 2.011 -1.306 0.797", "O 0.572 -3.053 -1.321", "O 0.283 0.865 -0.441", "Si 0.048 1.659 2.620", "F 1.332 2.330 1.852", "F 1.004 0.314 2.948", "F -0.908 2.902 2.058", "F -0.017 2.130 4.170", "F -1.195 0.616 2.292", "O 2.349 -0.762 -2.186", "O -1.992 1.462 -1.598", "O -1.037 -1.438 0.487", "H -1.381 0.005 -2.303", "H 1.778 -0.825 1.610", "H -0.234 -3.552 -1.502", "H -1.364 -1.537 -2.650", "H 2.984 -0.035 -2.118", "H -1.912 2.224 -2.191", "H 0.972 1.511 -0.233", "H -1.128 1.422 -1.090", "H -1.155 -0.759 1.182", "H -1.091 -2.298 0.932"], "the products' complex": ["O -1.592 0.384 -0.505", "Hf -1.190 -1.672 0.375", "O -2.981 -1.439 1.257", "O 0.708 -1.449 -0.870", "O 0.037 -0.326 1.657", "Si 1.762 2.262 -0.559", "F 2.274 0.604 -0.540", "F 1.196 3.864 -0.573", "F 3.173 2.707 0.278", "F 2.567 2.492 -2.038", "F 0.356 1.765 -1.485", "O -0.516 -3.170 1.525", "O 0.896 1.935 0.944", "O -1.809 -2.757 -1.197", "H -2.380 0.510 -1.054", "H -3.618 -0.734 1.077", "H 0.648 -1.620 -1.822", "H -0.855 0.928 -0.897", "H -0.107 -3.101 2.397", "H 0.386 0.606 1.356", "H 0.299 2.652 1.194", "H 1.299 -0.657 -0.757", "H -1.285 -3.050 -1.955", "H 0.733 -0.733 2.195"], "saddle 5": ["O 1.403 1.300 -2.538", "Hf 0.902 0.643 -0.709", "O 2.743 0.540 0.075", "O 1.316 -1.509 -1.453", "O -0.071 -0.376 0.995", "Si 0.109 -1.661 2.014", "F 1.235 -2.446 0.967", "F 1.278 -1.668 3.161", "F -0.974 -1.031 3.148", "F -0.853 -2.978 1.855", "F -3.199 0.621 -0.420", "O -1.102 0.158 -1.635", "O 0.302 2.401 0.119", "O -1.765 1.287 1.471", "H 0.843 1.390 -3.320", "H 3.416 -0.140 -0.060", "H 0.654 -1.877 -2.062", "H 1.318 -2.093 -0.657", "H -1.219 0.399 -2.566", "H -2.000 0.338 -1.154", "H -1.213 2.011 1.083", "H 0.284 3.229 -0.381", "H -0.959 0.402 1.333", "H -2.449 1.058 0.732"], "intermediate 4": ["O 2.207 -0.456 -0.358", "Hf 0.681 -0.534 1.338", "O 2.163 -0.266 2.641", "O 0.688 -2.533 1.344", "O -0.733 -0.610 -0.507", "Si -2.359 -0.919 -0.793", "F -2.862 -2.372 -1.349", "F -3.481 0.232 -0.492", "F -2.226 -0.368 -2.378", "F -2.546 -1.487 0.788", "F 0.854 0.017 -2.400", "O 0.623 1.690 0.843", "O 0.898 2.494 -1.649", "O -0.877 -0.146 2.549", "H 2.925 0.186 -0.240", "H 2.618 0.548 2.897", "H 0.021 -3.132 0.982", "H 1.787 -0.269 -1.265", "H -0.113 2.175 1.246", "H 0.715 2.039 -0.099", "H -0.218 -0.344 -1.338", "H 0.850 1.589 -2.067", "H -1.736 -0.509 2.277", "H 0.122 2.975 -1.973"], "saddle 6": ["O 2.319 0.080 -0.235", "Hf 0.915 -0.717 1.344", "O 2.294 -0.367 2.747", "O 1.436 -2.595 0.866", "O -0.506 -0.859 -0.524", "Si -2.103 -0.513 -1.025", "F -3.126 -1.559 -0.316", "F -3.021 0.497 -1.938", "F -1.838 -1.455 -2.388", "F -2.186 0.620 0.221", "F 1.511 2.371 -0.777", "O 0.208 1.435 1.177", "O -0.396 1.534 -2.439", "O -0.693 -1.023 2.484", "H 2.093 1.019 -0.565", "H 2.145 -0.241 3.693", "H 0.972 -3.186 0.258", "H 2.463 -0.479 -1.015", "H -0.740 1.430 0.935", "H 0.678 1.944 0.439", "H -0.055 -1.425 -1.171", "H 0.300 1.897 -1.838", "H -1.556 -0.590 2.475", "H -1.114 2.182 -2.410"], "intermediate 5": ["O 2.305 -0.218 -0.329", "Hf 0.811 -0.833 1.317", "O 2.219 -0.653 2.676", "O 1.109 -2.772 0.861", "O -0.503 -0.710 -0.491", "Si -1.977 0.043 -1.160", "F -3.013 -1.023 -0.381", "F -3.238 0.887 -1.891", "F -1.832 -0.972 -2.504", "F -2.013 1.109 0.169", "F 1.344 1.998 -1.126", "O 0.405 1.431 1.225", "O -0.832 1.272 -2.054", "O -0.782 -0.947 2.540", "H 3.230 -0.138 -0.049", "H 3.015 -0.383 3.141", "H 0.551 -3.294 0.269", "H 2.050 0.660 -0.752", "H -0.558 1.529 1.062", "H 0.817 1.827 0.407", "H -0.203 -1.390 -1.115", "H 0.075 1.572 -1.659", "H -1.690 -1.058 2.227", "H -1.291 2.063 -2.380"], "saddle 7": ["O 0.285 1.901 1.779", "Hf 0.115 -0.245 1.449", "O 1.091 -0.751 3.073", "O -1.745 -0.436 2.155", "O -0.568 0.446 -0.538", "Si -0.462 -0.026 -2.288", "F -0.251 1.598 -2.702", "F -0.332 -0.495 -3.910", "F 1.244 -0.234 -2.099", "F -2.148 0.091 -2.431", "F -1.032 2.993 0.154", "O 0.178 -2.118 0.439", "O -0.625 -1.768 -1.798", "O 2.143 0.018 0.356", "H -0.331 2.497 1.067", "H 1.862 -0.930 3.621", "H -2.549 -0.260 1.648", "H 0.125 2.221 2.680", "H 0.999 -2.632 0.446", "H -0.222 -2.018 -0.693", "H -0.835 1.396 -0.464", "H -1.539 -2.083 -1.862", "H 2.626 0.839 0.537", "H 1.970 -0.003 -0.618"], "intermediate 6": ["O 0.152 1.958 1.852", "Hf 0.056 -0.106 1.478", "O 1.130 -0.758 3.012", "O -1.756 -0.443 2.244", "O -0.562 0.476 -0.546", "Si -0.419 -0.017 -2.326", "F -0.147 1.628 -2.668", "F -0.243 -0.401 -3.969", "F 1.282 -0.244 -2.084", "F -2.097 0.198 -2.509", "F -0.974 3.252 0.214", "O 0.088 -2.101 0.490", "O -0.639 -1.708 -1.874", "O 2.071 0.127 0.375", "H -0.470 2.734 0.987", "H 2.058 -0.957 3.188", "H -2.613 -0.262 1.835", "H 0.022 2.280 2.757", "H 0.924 -2.591 0.516", "H -0.206 -2.034 -0.507", "H -0.842 1.411 -0.531", "H -1.559 -1.988 -1.979", "H 1.938 -0.004 -0.598", "H 2.804 -0.448 0.644"], "saddle 8": ["O -0.109 2.538 1.953", "Hf -0.321 0.650 1.349", "O 1.281 -0.171 2.710", "O -1.733 0.143 2.676", "O -1.373 0.870 -0.368", "Si -0.772 -0.221 -2.861", "F -0.393 -0.726 -4.368", "F -0.704 1.425 -3.000", "F 0.835 -0.181 -2.318", "F -2.431 -0.138 -3.115", "F 3.345 -0.288 1.406", "O -0.228 -1.504 0.591", "O -0.971 -1.617 -1.918", "O 1.552 0.851 0.070", "H 0.474 3.232 1.616", "H 1.079 -0.981 3.202", "H -2.230 -0.678 2.779", "H 2.209 -0.292 2.253", "H -0.472 -1.606 -0.380", "H 0.597 -1.994 0.730", "H -1.528 1.747 -0.743", "H -1.885 -1.939 -1.910", "H 1.410 0.480 -0.827", "H 2.368 0.401 0.473"]}, "run_times": ["search by a learned potential (OrbMol-v2) plus a model of solvation (24 atoms): 908 s on 32 vCPUs (AMD EPYC).", "convergence of saddles, with the descents to their ends, by B3LYP-D4 in C-PCM water, in PySCF, 15 runs (24 atoms): 510 to 1,292 s each on 8 vCPUs (AMD EPYC, Intel Xeon).", "relaxation of the lowest candidates by B3LYP-D4 in C-PCM water, in PySCF, 14 runs (12 to 24 atoms): 49 to 930 s each on 8 vCPUs (AMD EPYC, Intel Xeon).", "search by a learned potential (OrbMol-v2) plus a model of solvation, 5 runs (12 to 24 atoms): 128 to 3,013 s each on 16 vCPUs (AMD EPYC, Intel Xeon).", "vibrations by B3LYP-D4 in C-PCM water, in PySCF, 19 runs (12 to 24 atoms): 184 to 1,891 s each on 16 vCPUs (AMD EPYC, Intel Xeon).", "def2-TZVPD single points in PySCF, in four functionals in SMD water, and in ωB97M-V also in C-PCM and a vacuum, 21 runs (24 atoms): 696 to 1,022 s each on 8 vCPUs (AMD EPYC, Intel Xeon).", "relaxation of the lowest candidates by B3LYP-D4 in C-PCM water, in PySCF, 7 runs (2 to 12 atoms): 12 to 189 s each on 4 vCPUs (AMD EPYC, Intel Xeon).", "vibrations by B3LYP-D4 in C-PCM water, in PySCF, 6 runs (2 to 12 atoms): 7 to 189 s each on 4 vCPUs (AMD EPYC, Intel Xeon).", "def2-TZVPD single points in PySCF, in four functionals in SMD water, and in ωB97M-V also in C-PCM and a vacuum, 6 runs (2 to 12 atoms): 11 to 290 s each on 4 vCPUs (AMD EPYC, Intel Xeon).", "search by a learned potential (OrbMol-v2) plus a model of solvation, 3 runs (2 to 9 atoms): 11 to 290 s each on 4 vCPUs (AMD EPYC, Intel Xeon)."]}